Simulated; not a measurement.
{"stack_from_the_bottom_up": "ZrSi2(001) | 4 atomic planes of Ru(0001) | ZrSi2(001)", "subject": "The electrical resistance and the adhesion of a thin crystalline layer between two conductors, as at the floor of a via in a chip's wiring.", "series": ["Conductors on both sides of 4 atomic planes of Ru(0001) (what changes is the conductor, and with it the match of the lattices)", "Liners between two crystals of ZrSi2(001) (what changes is the liner, which is one sheet, a film of about 1 nm, or a few such films)"], "method": {"structure": "Plane-wave PAW r²SCAN in our DFT code, at 0 K, with a smooth cutoff centred on 450 eV and no spin–orbit coupling. The slab has 236 atoms and 109 Å², with vacuum beyond it and a dipole correction. Its crystals share one plane lattice, at which each bulk was relaxed along the normal. Each lead's outer planes keep that bulk's spacing, and the upper ones move as one block. The rest was relaxed with 8 k-points in the plane and 0.2 eV of Gaussian smearing, without spin.", "search": "The learned potentials PET-MAD-XS and PET-MAD proposed forms, in 360 relaxations and short anneals. Those varied each crystal's translation and twin, and the number of each lead's atoms at its face (by whole formula units), which come from or go to its bulk. 2 of 2 independent searches ended within 0.01 J/m² of PET-MAD's lowest. r²SCAN relaxed 6 forms, and the lowest that kept both leads' crystals whole is given. The faces, their terminations and orientation, and the repeat were chosen, and not searched. The interfaces were kept sharp, so mixing and reaction weren't tried.", "resistance": "Landauer transmission at zero bias between two semi-infinite perfect crystals, from plane-wave PAW DFT in our DFT code, in r²SCAN, PBEsol and LAK (the meta-GGA of Lebeda, Aschebrock and Kümmel), all on one structure. The junction's potential comes from a slab of 356 atoms, with about 15 Å or more of each crystal, k-points that span 38 Å or more, a Gaussian smearing of 0.1 eV and no search for lower electronic states. Each crystal's potential comes from a bulk run of its own. The plane waves fade out smoothly around 450 eV in r²SCAN, 360 eV in PBEsol and 570 eV in LAK. The conductance per area, G, is averaged over the electrons' energies at 300 K, with the atoms at rest, and is summed over 58 inequivalent k-points in r²SCAN, on a fixed mesh of 14×8. With G₁ and G₂ the perfect crystals' ballistic conductances, the specific resistance is 1/G − (1/G₁ + 1/G₂)/2, a formula that takes the arriving electrons' directions to be randomised. 1 fΩ m² is 10⁻¹⁵ Ω m².", "adhesion": "The work of adhesion parts two materials. A bare lead is left with a perfect, pure face, for which any atoms come from or go to its bulk, and a film stays on its other side. The stack has the same layers from both ends, so only its upper side was parted. Each half keeps the stack's plane lattice, and was shaken and relaxed by r²SCAN, with no search for reconstructions. The energies are single points with 18 k-points and 0.15 eV of smearing, extrapolated to none, each with a search for lower electronic states, which tries other magnetic orders in r²SCAN only. PBEsol and RPBE use r²SCAN's structures, scaled evenly to their own mean volume of the two leads."}, "checks_and_errors": {"resistance": "This method missed its lab check. On sharp joins of 27 pairs of elemental metals, the main method differed from the resistances measured in cold, mostly sputtered multilayers by a factor of 1.8 on average, with 16 too high, and several off by over threefold. A magnet counted by a quarter of the sum of its two spins' resistances. Without the 4 pairs that mix most in those samples the mean factor was 1.6. Where two pairs' measurements differ by over 75%, it ordered them rightly 83% of the time. Through a layer of h-BN it was many orders of magnitude under the one measurement, whose transferred sheet may not have been in clean contact. We found no usable measurement for a conducting liner, a residue or a compound's join. As a second code, SIESTA with TBtrans repeated 88 of our smaller junctions in PBEsol, on the same structures and by the same formula. Of those, 53 had a liner or residue, and 81 were drawn at random. It gave no result on 2 more. It hadn't finished 2 more. Our DFT code's whole resistance differed from SIESTA's by a median 1.9%, and by at most 17%.", "adhesion": "Works of adhesion missed our lab check, on 12 similar pairs, nearly all with Cu. Clean cells at 0 K differed from the measurements, most of which were made hot, by 99% of their size on average (10 too high).", "our_tests_of_these_stacks": "In 12 stacks, longer leads with refined k-points moved the resistance by under 4%, but by 9% through graphene. In eight, denser k-points moved the work by under 1%. Relaxing 4 Å more of each lead moved the work by up to 3%, and the resistance by up to 4% in six joins and by 5, 9 and 21% through three crystalline films. In 11 such stacks drawn at random, a search of twice the effort from another seed found a form over 0.01 J/m² lower once, by 0.08 J/m². The match matters more: Mo(001) | TiN(001) | Mo(001) had about three times the resistance and twice the adhesion with Mo[100] along TiN[110], atom for atom, as with their cube axes aligned, at 8:9 cells. ", "limits": "The film has no vacancies or grain boundaries, and its atoms are at rest, so it lacks a real film's own resistivity, and its resistance needn't rise with its thickness. A real liner is often amorphous, off its formula or oxidised. A small repeat has no widely spaced misfit dislocations, and fixes the crystals' orientation and strain."}, "layers_in_r²SCAN": {"lower ZrSi2": {"crystal": "C49", "surface_cells": 4, "principal_strains_in_the_plane_percent": [0.6, -1.2], "strain_along_the_normal_percent": 0.2}, "Ru": {"crystal": "hcp", "surface_cells": 17, "principal_strains_in_the_plane_percent": [2.5, -1.2], "height_from_its_lowest_atom_to_its_highest_A": 7.66, "mean_and_largest_distance_of_an_atom_from_its_crystal's_site_A": [0.12, 0.66], "least_angle_between_its_closest_rows_and_those_of_the_crystal_below_deg": 10}, "upper ZrSi2": {"crystal": "C49", "surface_cells": 4, "principal_strains_in_the_plane_percent": [0.6, -1.2], "strain_along_the_normal_percent": 0.2, "least_angle_between_its_closest_rows_and_those_of_the_crystal_below_deg": 10}, "atoms_added_to_the_lower_and_the_upper_lead's_perfect_face": [0, 0]}, "resistance": {"by_method": {"r²SCAN": {"specific_resistance_fOhm_m2": 5.5, "conductance_per_fOhm_m2": 0.1217, "perfect_crystal's_ballistic_conductance_per_fOhm_m2": 0.368, "percent_of_channels_reflected": 66.9, "change_in_the_resistance_on_every_other_k_point_percent": -3.5}, "PBEsol": {"specific_resistance_fOhm_m2": 5.43, "conductance_per_fOhm_m2": 0.1238, "perfect_crystal's_ballistic_conductance_per_fOhm_m2": 0.378, "percent_of_channels_reflected": 67.2, "change_in_the_resistance_on_every_other_k_point_percent": -6.0}, "LAK": {"specific_resistance_fOhm_m2": 5.48, "conductance_per_fOhm_m2": 0.1219, "perfect_crystal's_ballistic_conductance_per_fOhm_m2": 0.367, "percent_of_channels_reflected": 66.8, "change_in_the_resistance_on_every_other_k_point_percent": -3.8}}, "range_across_methods_as_percent_of_their_mean": 1.3, "what_it_adds_to_a_via_of_10_by_10_nm_in_r²SCAN_ohm": 55.0}, "adhesion": {"Ru | upper ZrSi2": {"work_of_adhesion_J_m2": {"r²SCAN": 3.59, "PBEsol": 3.86, "RPBE": 3.01}, "work_functions_of_the_parted_faces_in_r²SCAN_eV": {"lower half": 4.96, "upper half": 4.37}}}, "with_copper_for_comparison": {"Cu(111) | 4 atomic planes of Ru(0001) | Cu(111)": {"specific_resistance_fOhm_m2": {"r²SCAN": 1.09, "PBEsol": 1.11, "LAK": 1.06}, "work_of_adhesion_J_m2": {"r²SCAN": 3.29, "PBEsol": 3.53, "RPBE": 2.54}}}, "bonds_and_charges_in_r²SCAN": {"lower ZrSi2 | Ru": {"spacing_of_the_two_first_layers_A": 2.06, "their_ranges_of_heights_A": [0.3, 0.91], "pairs_of_the_two_materials": {"Si-Ru": {"shortest_A": 2.31, "within_3.07_A": {"per_nm2": 21.1, "mean_A": 2.47}}, "Zr-Ru": {"shortest_A": 2.51, "within_3.48_A": {"per_nm2": 18.3, "mean_A": 3.11}}}, "atoms_at_the_interface": {"lower ZrSi2": {"Si": {"atoms": 8, "mean_bader_charge_e": -0.1}, "Zr": {"atoms": 4, "mean_bader_charge_e": 1.53}}, "Ru": {"Ru": {"atoms": 17, "mean_bader_charge_e": -0.28}}}}, "Ru | upper ZrSi2": {"spacing_of_the_two_first_layers_A": 2.06, "their_ranges_of_heights_A": [0.91, 0.3], "pairs_of_the_two_materials": {"Ru-Si": {"shortest_A": 2.31, "within_3.07_A": {"per_nm2": 21.1, "mean_A": 2.47}}, "Ru-Zr": {"shortest_A": 2.51, "within_3.48_A": {"per_nm2": 18.3, "mean_A": 3.11}}}, "atoms_at_the_interface": {"Ru": {"Ru": {"atoms": 17, "mean_bader_charge_e": -0.28}}, "upper ZrSi2": {"Zr": {"atoms": 4, "mean_bader_charge_e": 1.53}, "Si": {"atoms": 8, "mean_bader_charge_e": -0.1}}}}, "the leads' deeper relaxed planes": {"lower ZrSi2": {"Si": {"atoms": 24, "mean_bader_charge_e": -0.76}, "Zr": {"atoms": 12, "mean_bader_charge_e": 1.44}}, "upper ZrSi2": {"Zr": {"atoms": 12, "mean_bader_charge_e": 1.44}, "Si": {"atoms": 24, "mean_bader_charge_e": -0.76}}}, "net_bader_charge_e_per_nm2": {"lower ZrSi2": 4.1, "Ru": -8.1, "upper ZrSi2": 4.1}}, "notes": ["In r²SCAN, PBEsol and LAK: a crystal's potential in the slab strays from its bulk's by over 0.15 eV somewhere, so the slab may be too short."], "structure": {"about": "The relaxed slab. Its first 36 atoms and its next 36 are perfect crystal, which the lower and the upper lead continue.", "cell_A": [[7.302, 0.0, 0.0], [-0.1704, 14.9265, 0.0], [0.0, 0.0, 47.0]], "atoms_A": [["Si", -0.143, 12.776, 10.174], ["Si", 5.419, 5.313, 10.174], ["Si", 3.508, 12.776, 10.174], ["Si", 1.768, 5.313, 10.174], ["Si", 5.47, 0.816, 10.174], ["Si", 3.56, 8.28, 10.174], ["Si", 1.82, 0.816, 10.174], ["Si", -0.091, 8.28, 10.174], ["Zr", 5.354, 10.628, 10.174], ["Zr", 3.614, 3.165, 10.174], ["Zr", 1.704, 10.628, 10.174], ["Zr", -0.037, 3.165, 10.174], ["Si", 5.328, 12.775, 8.337], ["Si", 3.588, 5.312, 8.337], ["Si", 1.677, 12.775, 8.337], ["Si", -0.063, 5.312, 8.337], ["Si", -0.115, 9.808, 8.337], ["Si", 5.446, 2.345, 8.337], ["Si", 3.536, 9.808, 8.337], ["Si", 1.795, 2.345, 8.337], ["Zr", 0.001, -0.004, 8.337], ["Zr", 5.392, 7.46, 8.337], ["Zr", 3.652, -0.004, 8.337], ["Zr", 1.741, 7.46, 8.337], ["Si", -0.143, 12.776, 6.5], ["Si", 5.419, 5.313, 6.5], ["Si", 3.508, 12.776, 6.5], ["Si", 1.768, 5.313, 6.5], ["Si", 5.47, 0.816, 6.5], ["Si", 3.56, 8.28, 6.5], ["Si", 1.82, 0.816, 6.5], ["Si", -0.091, 8.28, 6.5], ["Zr", 5.354, 10.628, 6.5], ["Zr", 3.614, 3.165, 6.5], ["Zr", 1.704, 10.628, 6.5], ["Zr", -0.037, 3.165, 6.5], ["Zr", 4.44, 4.48, 35.595], ["Zr", 2.529, 11.943, 35.595], ["Zr", 0.789, 4.48, 35.595], ["Zr", 6.18, 11.943, 35.595], ["Si", 4.324, 14.292, 35.595], ["Si", 2.584, 6.829, 35.595], ["Si", 0.673, 14.292, 35.595], ["Si", 6.235, 6.829, 35.595], ["Si", 2.636, 2.333, 35.595], ["Si", 0.725, 9.796, 35.595], ["Si", 6.287, 2.333, 35.595], ["Si", 4.376, 9.796, 35.595], ["Zr", 2.662, 0.186, 37.432], ["Zr", 0.752, 7.649, 37.432], ["Zr", 6.313, 0.186, 37.432], ["Zr", 4.402, 7.649, 37.432], ["Si", 2.608, 5.3, 37.432], ["Si", 0.697, 12.763, 37.432], ["Si", 6.259, 5.3, 37.432], ["Si", 4.348, 12.763, 37.432], ["Si", 4.467, 2.333, 37.432], ["Si", 2.556, 9.796, 37.432], ["Si", 0.816, 2.333, 37.432], ["Si", 6.207, 9.796, 37.432], ["Zr", 4.44, 4.48, 39.268], ["Zr", 2.529, 11.943, 39.268], ["Zr", 0.789, 4.48, 39.268], ["Zr", 6.18, 11.943, 39.268], ["Si", 4.324, 14.292, 39.268], ["Si", 2.584, 6.829, 39.268], ["Si", 0.673, 14.292, 39.268], ["Si", 6.235, 6.829, 39.268], ["Si", 2.636, 2.333, 39.268], ["Si", 0.725, 9.796, 39.268], ["Si", 6.287, 2.333, 39.268], ["Si", 4.376, 9.796, 39.268], ["Si", 7.073, 12.833, 17.5], ["Si", 5.276, 5.531, 17.608], ["Si", 3.391, 12.715, 17.713], ["Si", 1.849, 5.59, 17.709], ["Si", 5.635, 0.988, 17.748], ["Si", 3.511, 7.797, 17.682], ["Si", 1.841, 0.503, 17.756], ["Si", 0.139, 8.136, 17.691], ["Zr", 5.392, 10.563, 17.477], ["Zr", 3.543, 3.173, 17.477], ["Zr", 1.667, 10.488, 17.46], ["Zr", 0.035, 3.28, 17.495], ["Si", 5.295, 12.77, 15.764], ["Si", 3.595, 5.317, 15.671], ["Si", 1.655, 12.741, 15.765], ["Si", -0.066, 5.358, 15.671], ["Si", -0.106, 9.679, 15.694], ["Si", 5.47, 2.32, 15.761], ["Si", 3.55, 9.657, 15.747], ["Si", 1.782, 2.176, 15.775], ["Zr", 7.278, 0.003, 15.714], ["Zr", 5.413, 7.485, 15.655], ["Zr", 3.656, -0.012, 15.75], ["Zr", 1.759, 7.453, 15.582], ["Si", 7.143, 12.772, 13.886], ["Si", 5.422, 5.309, 13.869], ["Si", 3.492, 12.778, 13.888], ["Si", 1.76, 5.292, 13.855], ["Si", 5.462, 0.821, 13.887], ["Si", 3.581, 8.286, 13.826], ["Si", 1.825, 0.775, 13.887], ["Si", -0.097, 8.279, 13.811], ["Zr", 5.346, 10.607, 13.862], ["Zr", 3.611, 3.124, 13.876], ["Zr", 1.709, 10.6, 13.864], ["Zr", -0.028, 3.133, 13.866], ["Si", 5.321, 12.771, 12.033], ["Si", 3.589, 5.296, 12.012], ["Si", 1.673, 12.767, 12.032], ["Si", -0.062, 5.296, 12.006], ["Si", -0.118, 9.824, 12.006], ["Si", 5.446, 2.338, 12.025], ["Si", 3.539, 9.818, 12.005], ["Si", 1.798, 2.321, 12.027], ["Zr", -0.004, 0.005, 12.037], ["Zr", 5.395, 7.461, 12.005], ["Zr", 3.65, 0.005, 12.041], ["Zr", 1.744, 7.461, 12.017], ["Ru", 6.093, 5.005, 19.756], ["Ru", 1.432, 4.191, 19.686], ["Ru", 3.967, 3.292, 19.966], ["Ru", 6.46, 2.329, 19.776], ["Ru", 1.861, 1.614, 19.779], ["Ru", 4.384, 0.721, 19.711], ["Ru", 7.013, 14.675, 19.132], ["Ru", 2.211, 13.852, 19.633], ["Ru", 4.806, 12.894, 19.699], ["Ru", 0.013, 12.014, 19.703], ["Ru", 2.754, 11.226, 19.734], ["Ru", 5.186, 10.262, 19.957], ["Ru", 0.453, 9.415, 19.709], ["Ru", 3.035, 8.635, 19.783], ["Ru", 5.58, 7.638, 19.053], ["Ru", 0.904, 6.824, 19.708], ["Ru", 3.507, 5.883, 19.524], ["Ru", 4.564, 4.808, 21.857], ["Ru", 7.172, 3.858, 21.829], ["Ru", 2.408, 3.017, 21.912], ["Ru", 5.01, 2.079, 21.905], ["Ru", 0.314, 1.25, 21.856], ["Ru", 2.865, 0.382, 21.86], ["Ru", 5.362, 14.449, 21.789], ["Ru", 0.617, 13.571, 21.721], ["Ru", 3.215, 12.706, 21.804], ["Ru", 5.807, 11.811, 21.844], ["Ru", 1.099, 10.909, 21.815], ["Ru", 3.622, 10.026, 21.92], ["Ru", 6.265, 9.101, 21.901], ["Ru", 1.518, 8.269, 21.825], ["Ru", 4.149, 7.422, 21.801], ["Ru", 6.659, 6.556, 21.769], ["Ru", 1.972, 5.654, 21.811], ["Ru", 6.169, 5.083, 23.848], ["Ru", 1.391, 4.199, 23.953], ["Ru", 3.985, 3.298, 23.925], ["Ru", 6.577, 2.403, 23.965], ["Ru", 1.873, 1.538, 24.048], ["Ru", 4.43, 0.659, 23.98], ["Ru", 6.927, 14.727, 23.909], ["Ru", 2.176, 13.859, 23.913], ["Ru", 4.782, 13.03, 23.864], ["Ru", 0.082, 12.092, 23.856], ["Ru", 2.619, 11.251, 23.94], ["Ru", 5.227, 10.3, 23.912], ["Ru", 0.518, 9.454, 23.957], ["Ru", 3.133, 8.553, 24.0], ["Ru", 5.643, 7.687, 23.968], ["Ru", 0.972, 6.839, 23.943], ["Ru", 3.527, 6.008, 23.868], ["Ru", 4.606, 4.847, 25.812], ["Ru", 7.038, 3.883, 26.034], ["Ru", 2.477, 3.095, 26.065], ["Ru", 4.985, 2.215, 26.069], ["Ru", 0.279, 1.257, 26.136], ["Ru", 2.779, 0.434, 26.637], ["Ru", 5.408, 14.387, 26.058], ["Ru", 0.629, 13.495, 25.99], ["Ru", 3.332, 12.78, 25.993], ["Ru", 5.826, 11.817, 25.803], ["Ru", 1.058, 10.918, 26.083], ["Ru", 3.699, 10.104, 26.013], ["Ru", 6.285, 9.226, 26.245], ["Ru", 1.586, 8.285, 26.06], ["Ru", 4.212, 7.471, 26.715], ["Ru", 6.757, 6.474, 25.986], ["Ru", 2.037, 5.694, 26.06], ["Zr", 4.399, 4.546, 28.291], ["Zr", 2.455, 11.829, 28.273], ["Zr", 0.824, 4.622, 28.309], ["Zr", 6.248, 11.937, 28.292], ["Si", 4.157, 14.121, 28.021], ["Si", 2.351, 6.973, 28.078], ["Si", 0.649, 14.605, 28.013], ["Si", 6.281, 7.312, 28.086], ["Si", 2.718, 2.275, 28.268], ["Si", 0.641, 9.519, 28.06], ["Si", 6.4, 2.394, 28.056], ["Si", 4.517, 9.578, 28.16], ["Zr", 2.685, 0.179, 30.055], ["Zr", 0.732, 7.656, 30.186], ["Zr", 6.307, 0.195, 30.018], ["Zr", 4.38, 7.624, 30.113], ["Si", 2.595, 5.43, 30.074], ["Si", 0.707, 12.933, 29.993], ["Si", 6.242, 5.451, 30.021], ["Si", 4.322, 12.789, 30.008], ["Si", 4.497, 2.339, 30.005], ["Si", 2.556, 9.752, 30.098], ["Si", 0.835, 2.368, 30.004], ["Si", 6.197, 9.792, 30.097], ["Zr", 4.447, 4.502, 31.906], ["Zr", 2.52, 11.976, 31.903], ["Zr", 0.783, 4.509, 31.905], ["Zr", 6.182, 11.985, 31.893], ["Si", 4.331, 14.288, 31.881], ["Si", 2.588, 6.83, 31.957], ["Si", 0.666, 14.334, 31.882], ["Si", 6.212, 6.823, 31.942], ["Si", 2.65, 2.337, 31.882], ["Si", 0.73, 9.817, 31.914], ["Si", 6.3, 2.331, 31.88], ["Si", 4.37, 9.8, 31.9], ["Zr", 2.666, 0.177, 33.731], ["Zr", 0.748, 7.647, 33.751], ["Zr", 6.313, 0.177, 33.727], ["Zr", 4.398, 7.648, 33.763], ["Si", 2.61, 5.285, 33.762], ["Si", 0.693, 12.787, 33.741], ["Si", 6.254, 5.291, 33.764], ["Si", 4.347, 12.77, 33.743], ["Si", 4.472, 2.338, 33.735], ["Si", 2.554, 9.813, 33.763], ["Si", 0.819, 2.342, 33.736], ["Si", 6.205, 9.813, 33.757]]}, "run_times": ["r²SCAN relaxation of a bulk crystal, in our DFT code (6 atoms): 22 s on 16 vCPUs (AMD EPYC).", "r²SCAN relaxation of a bulk crystal, in our DFT code (2 atoms): 7 s on 8 vCPUs (AMD EPYC).", "r²SCAN relaxation of the bulk crystals on their common plane lattice, in our DFT code (6 atoms): 97 s on 16 vCPUs (Intel Xeon).", "search for the stack's forms with the learned potentials PET-MAD-XS and PET-MAD, 2 runs (236 atoms): 1,109 to 1,597 s each on 16 vCPUs (AMD EPYC, Intel Xeon).", "r²SCAN relaxation of the stack, in our DFT code, 6 runs (236 to 242 atoms): 796 to 2,272 s each on 32 vCPUs (AMD EPYC, AMD EPYC 9755, Intel Xeon).", "r²SCAN single point of a strained bulk crystal, in our DFT code (6 atoms): 97 s on 16 vCPUs (Intel Xeon).", "r²SCAN single point, in our DFT code, 2 runs (152 to 236 atoms): 91 to 109 s each on one H100.", "r²SCAN relaxation of one of the parted halves, in our DFT code (152 atoms): 32 s on one H100.", "PBEsol relaxation of a bulk crystal, in our DFT code (6 atoms): 83 s on 16 vCPUs (Intel Xeon).", "PBEsol single point, in our DFT code, 2 runs (152 to 236 atoms): 35 to 62 s each on one H100.", "RPBE relaxation of a bulk crystal, in our DFT code (6 atoms): 79 s on 16 vCPUs (Intel Xeon).", "RPBE single point, in our DFT code, 3 runs (84 to 236 atoms): 22 to 57 s each on one H100.", "r²SCAN relaxation of one of the parted halves, in our DFT code (84 atoms): 109 s on 16 vCPUs (AMD EPYC).", "r²SCAN single point, in our DFT code (84 atoms): 1,852 s on 16 vCPUs (Intel Xeon).", "PBEsol single point, in our DFT code (84 atoms): 434 s on 16 vCPUs (Intel Xeon).", "RPBE single point, in our DFT code, in which at least one calculation stopped for want of memory: 211 s on 16 vCPUs (AMD EPYC).", "r²SCAN transmission in our DFT code (356 atoms): 217 s on one H100.", "PBEsol transmission in our DFT code (356 atoms): 192 s on one H100.", "LAK transmission in our DFT code (356 atoms): 387 s on one H100."]}